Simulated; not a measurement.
{"formula": "Ba4FeRuO8", "space_group": "Cmmm", "property": "lattice thermal conductivity", "of": {"temperature_K": 300}, "method": {"name": "the phonons' Boltzmann equation with three-phonon, four-phonon and isotope scattering but none by spins, and wave-like tunnelling between branches, on forces from r²SCAN+U", "program": "The DFT code, phono3py 4.13 and FourPhonon 1.3, with our own scripts for the force constants", "known_error": "In our test of r²SCAN near 300 K on 44 crystals that are bonded in three dimensions, it lay typically 13% above single crystals' measured values and 50% above polycrystals', and one in ten was off by a factor of 2. None of those was a metal or a magnet, or held hydrogen."}, "notes": ["Fe and Ru are ordered here on sites with like surroundings, over which a real sample may mix them at random. The conductivity is the ordered model's. Scattering by disorder is left out, so the disordered alloy's may be several times lower, above all where it mixes unlike masses.", "The conductivity is a mean over directions, for the perfect lattice as it is at 0 K, whether or not that survives to this temperature.", "The force constants were fitted to the forces in 50 randomly displaced supercells, with Born charges found by perturbation theory with PBEsol+U, on the crystal as relaxed in that, with a U of 3.5 eV on Fe and 3.5 eV on Ru.", "The strongest bonds set the cubic forces' share, which says little of a loosely held atom.", "The carriers' medians are weighted by the heat that each mode carries, and that of the free path needn't be the product of the other two. These medians follow whichever modes still carry the heat, so more scattering can raise them.", "Branches are counted from the lowest at each wavevector.", "The phonons' mesh has 486 wavevectors, and a listed mode's share of the heat is that of all its equivalent wavevectors together. The modes nearest Γ also stand for the longer waves that the mesh misses, so their shares, and those of the lowest frequencies, depend on the mesh.", "Tunnelling between branches is in the conductivity, and is left out of the shares of the heat and of the medians.", "An element's sites are numbered in the order in which the structure lists them.", "The heat capacity and the diffusivity too are the vibrations' alone.", "Wavevectors q are in the reciprocal axes of the conventional cell. After ≡ comes the shortest equivalent one.", "The remaining notes are on the crystal's structure and ground state.", "r²SCAN+U can choose the wrong magnetic order, or give one to a crystal that really has none."], "caution": "The crystal's structure or ground state is in some doubt; see the notes after the results.", "values": {"conductivity_W_per_m_K": 5.0, "conductivity_by_axis_W_per_m_K": {"a": 5.5, "b": 4.1, "c": 5.4}, "isotopically_pure_conductivity_W_per_m_K": 5.0, "conductivity_in_100_nm_grains_W_per_m_K": 3.2, "conductivity_by_axis_within_one_100_nm_grain_W_per_m_K": {"a": 3.8, "b": 2.2, "c": 3.7}, "frequency_below_which_heat_is_carried_in_100_nm_grains_cm-1": {"50%": 66, "90%": 242}, "percent_of_heat_by_the_lowest_three_branches_in_100_nm_grains": 66, "lattice_thermal_diffusivity_mm2_per_s": 2.2, "isochoric_heat_capacity_MJ_per_m3_K": 2.28, "heat_carriers": {"median_free_path_nm": 49, "median_speed_km_per_s": 2.6, "median_lifetime_ps": 15, "percent_of_heat_capacity_that_carries_half_the_heat": 0.67}, "frequency_below_which_heat_is_carried_cm-1": {"50%": 53, "90%": 169}, "percent_of_heat_by_frequency_cm-1": {"0 to 50": 47, "50 to 100": 34, "100 to 150": 7, "150 to 200": 3, "200 to 250": 3, "250 to 300": 2, "over 300": 4}, "percent_of_heat_by_branch": {"1": 29, "2": 26, "3": 23, "4": 1, "5": 1, "6": 1, "7 to 42": 19}, "modes_that_carry_the_most_heat": [{"branch": 2, "at": "q = (0, 1/3, 0)", "equivalent_wavevectors": 2, "frequency_cm-1": 21, "speed_km_per_s": 2.4, "lifetime_ps": 170, "percent_of_heat": 3.7}, {"branch": 1, "at": "q = (0, 1/3, 0)", "equivalent_wavevectors": 2, "frequency_cm-1": 21, "speed_km_per_s": 2.4, "lifetime_ps": 150, "percent_of_heat": 3.3}, {"branch": 3, "at": "q = (1/9, 1/3, 1/9)", "equivalent_wavevectors": 8, "frequency_cm-1": 62, "speed_km_per_s": 4.6, "lifetime_ps": 16, "percent_of_heat": 3.3}, {"branch": 3, "at": "q = (0, 0, 1/9)", "equivalent_wavevectors": 2, "frequency_cm-1": 35, "speed_km_per_s": 5.3, "lifetime_ps": 36, "percent_of_heat": 2.7}, {"branch": 1, "at": "q = (1/9, 0, 1/9)", "equivalent_wavevectors": 4, "frequency_cm-1": 24, "speed_km_per_s": 2.8, "lifetime_ps": 68, "percent_of_heat": 2.6}, {"branch": 3, "at": "q = (1/9, 1/3, 0)", "equivalent_wavevectors": 4, "frequency_cm-1": 54, "speed_km_per_s": 4.7, "lifetime_ps": 21, "percent_of_heat": 2.6}, {"branch": 3, "at": "q = (0, 1/3, 1/9)", "equivalent_wavevectors": 4, "frequency_cm-1": 53, "speed_km_per_s": 4.6, "lifetime_ps": 21, "percent_of_heat": 2.6}, {"branch": 2, "at": "q = (1/9, 1/3, 1/9)", "equivalent_wavevectors": 8, "frequency_cm-1": 36, "speed_km_per_s": 2.8, "lifetime_ps": 32, "percent_of_heat": 2.5}], "heat_capacity_weighted_anharmonic_linewidth_percent_of_frequency": 2.4, "cubic_forces_at_classical_thermal_displacements_percent_of_harmonic": 16, "four_phonon_percent_of_heat_carrying_phonons_scattering": 5, "tunnelling_percent_of_conductivity": 6}, "structure": {"cell": {"a": 5.717, "b": 13.232, "c": 5.722}, "sites": [["Ba", "4i", 0, 0.3552, 0], ["Ba", "4j", 0, 0.1434, 0.5], ["Fe", "2a", 0, 0, 0], ["Ru", "2c", 0.5, 0, 0.5], ["O", "4i", 0, 0.1508, 0], ["O", "4j", 0, 0.3494, 0.5], ["O", "8o", 0.2566, 0, 0.258]], "relaxed_in": "r²SCAN+U (U = 2.5 eV on Fe)", "starting_structure": "a guess, made by putting other elements into another crystal's structure, and relaxing or resizing it with learned potentials"}, "ground_state": {"method": "r²SCAN+U", "program": "dft", "energy_above_hull_meV_per_atom": 0, "magnetic_order": "antiferromagnetic"}, "notes_on_the_results": {"notes": ["The forces are those of the antiferromagnetic state that was calculated, at 0 K. Its spins then have less symmetry than the crystal, so the fit averages the force constants over their domains, and misses the harmonic forces by 3.5%. Heat that the spins carry is left out, and so is their scattering of phonons. That scattering would lower the lattice's part, above all where the spins are disordered. In our test at 300 K, MnF₂, MnO and MnTe, and NiO and Fe₂O₃ with a U, came out at 0.7 to 1.4 times their measured conductivities, but Cr₂O₃ at 3.4 times.", "The conductivity would be 5% higher without four-phonon scattering, and unchanged in the relaxation-time approximation.", "Our own correction for the longest sound waves, which phono3py's mesh samples poorly, gives 15% of the conductivity.", "The grains' walls are taken to scatter every phonon. The conductivity in grains includes 0.30 W/(m K) of tunnelling, which was calculated again with the walls' scattering added to the modes' widths. The values by axis within one grain include tunnelling.", "Tunnelling isn't calculated again for the mean values without four-phonon scattering and with one isotope of each element, but is held at 0.30 W/(m K).", "By the fitted force constants, the lowest optical mode at Γ is 94 cm⁻¹, moving the atoms mostly along c, with 99% of its kinetic energy on Ba (81% on Ba2 and 18% on Ba1); and the lowest mode of the waves that double the cell, at the zone-boundary point q = (1, 0, 0) ≡ (0, 1, 0), is 47 cm⁻¹, moving the atoms mostly along c, with 61% of its kinetic energy on Ba (31% on Ba2 and 30% on Ba1), 16% on O and 14% on Ru. A mode can be low because its atoms are heavy, so these shares needn't show which atom is held most loosely.", "A separate calculation of its harmonic spectrum, by frozen waves, found no imaginary mode at its own wavevectors.", "The remaining notes are on the crystal's structure and ground state.", "In its magnetic order, a distortion shifts atoms by up to 0.03 Å, which is averaged out in the structure that is given.", "The crystal has moments on Ru, which has no U, and in our tests on such compounds the gap in r²SCAN+U was typically a third of HSE06's.", "The ground state leaves out spin–orbit coupling, which is strong on Ru, and can change or remove the moments, and with them the order and any gap."]}, "run_times": {"this_property": ["Drawing of randomly displaced supercells: 3 s on 4 vCPUs (Intel Xeon).", "r²SCAN+U single point, 54 runs (spin-polarised): from 30 s (112 atoms, 3 k-points) to 3.2 min (140 atoms, 12 k-points) on 16 vCPUs (AMD EPYC), summing to 64 min.", "PBEsol+U single point (28 atoms, 24 k-points, spin-polarised): 38 s on 4 vCPUs (AMD EPYC).", "PBEsol+U single point, 2 runs (28 atoms, 96 k-points, spin-polarised): 25 to 31 s each on 16 vCPUs (AMD EPYC).", "PBEsol+U relaxation (28 atoms, 50 k-points, spin-polarised, 6 steps): 29 s on 16 vCPUs (AMD EPYC).", "PBEsol+U single point with band energies, 2 runs (28 atoms, 96 k-points, spin-polarised): 46 s (bands at 45 k-points) and 87 s (bands at 121 k-points) on 16 vCPUs (AMD EPYC).", "PBEsol+U DFPT permittivity and Born charges with their ground state (28 atoms, 60 k-points, further k-points of its own for the field's response, spin-polarised): 2.4 min on 16 vCPUs (AMD EPYC).", "phono3py and FourPhonon, phonon Boltzmann transport with three-phonon scattering and randomly sampled four-phonon processes, after a fit of force constants to given forces (14 atoms, 486 three-phonon q-points): 3.0 min on 16 vCPUs (AMD EPYC).", "Together these used 19 vCPU-hours."]}}